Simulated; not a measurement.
{"series": "NiCl2* + Al* → AlCl* + NiCl*, on the clean faces of conductors", "what_changes": "the face", "about": "These values are gathered from the members' own records, and the series may have further members that aren't given here. A pair of members is compared in the methods that have both. The methods disagree on it if two put it in opposite orders, each by more than any stated margin, and it's otherwise too close to tell if one is within that margin. Signs are counted likewise. A percentage is null where the mean size is within the margin. Agreement between methods doesn't show that they're right.", "quantities": [{"quantity": "the reaction's energy, in eV", "methods_and_checks": ["Plane-wave PAW DFT. rev-vdW-DF2 made the structures and vibrations, from starts that learned potentials proposed, and r²SCAN+rVV10, optB88-vdW and RPBE are single points on those structures. optB88-vdW is close kin to rev-vdW-DF2, so their agreement shows little, and RPBE has no dispersion, so it binds large fragments too weakly. A star marks what is adsorbed. Each fragment is alone in its cell on a clean face, where a film that grows is crowded and rough. Energies are electronic, with no zero-point energy unless they say so. Against 9 binding energies of H, O and small molecules on Ru, Rh and Ir, derived from measurements, the mean absolute error was 0.33 eV (29% of the mean size) in rev-vdW-DF2, 0.49 (43%) in r²SCAN+rVV10, 0.33 (29%) in optB88-vdW and 0.29 (25%) in RPBE. In rev-vdW-DF2, all of them were too strong. RPBE's error is mostly that of NH₃ and two alkanes, which it binds too weakly or not at all. In rev-vdW-DF2, 7 differences between them of over 0.2 eV (0.61 on average) were 25% off, and 100% had the right sign. So rev-vdW-DF2 missed our pass mark (0.2 eV and 25%, with differences under 50% off and 85% right in sign). Trends between faces are barely tested. No measured case had a halogen, a precursor or a large ligand, or was on Mo or a compound. In all 26 whole reactions that were checked against tabulated enthalpies (of metal halides, carbonyls and RuO₄), all four methods put the way from the gaseous precursor to the film too far uphill, by a mean 1.6 to 1.9 eV a molecule (47% to 57% of the mean size). Their spread doesn't show this error, and how it's shared among the steps is unknown."], "members": [{"member": "Ni(111)", "rev-vdW-DF2": -0.39, "r²SCAN+rVV10": -0.39, "optB88-vdW": -0.45, "RPBE": -0.89}, {"member": "NiAl(100)", "rev-vdW-DF2": 0.16, "r²SCAN+rVV10": 0.3, "optB88-vdW": 0.12, "RPBE": -0.17}, {"member": "NiAl(110)", "rev-vdW-DF2": -0.94, "r²SCAN+rVV10": -1.09, "optB88-vdW": -0.95, "RPBE": -1.18}, {"member": "Ni₂Al₃(10-11)", "rev-vdW-DF2": 0.08, "r²SCAN+rVV10": 0.18, "optB88-vdW": 0.07, "RPBE": -0.17}], "agreement": {"margin": 0.05, "all methods but RPBE": {"on_each_member's_sign": {"agree": 4, "disagree": 0}, "on_each_pair's_order": {"agree": 5, "disagree": 0, "too_close_to_tell": 1}}, "all methods": {"on_each_member's_sign": {"agree": 2, "disagree": 2}, "on_each_pair's_order": {"agree": 5, "disagree": 0, "too_close_to_tell": 1}}, "r²SCAN+rVV10 against rev-vdW-DF2": {"on_each_member's_sign": {"agree": 4, "disagree": 0}, "on_each_pair's_order": {"agree": 6, "disagree": 0}, "mean_difference": 0.0225, "mean_absolute_difference_as_percent_of_the_mean_size": 24.8, "mean_absolute_difference_in_changes_between_members_as_percent_of_their_mean_size": 25.7}, "optB88-vdW against rev-vdW-DF2": {"on_each_member's_sign": {"agree": 4, "disagree": 0}, "on_each_pair's_order": {"agree": 5, "disagree": 0, "too_close_to_tell": 1}, "mean_difference": -0.03, "mean_absolute_difference_as_percent_of_the_mean_size": 7.6, "mean_absolute_difference_in_changes_between_members_as_percent_of_their_mean_size": 4.8}, "RPBE against rev-vdW-DF2": {"on_each_member's_sign": {"agree": 2, "disagree": 2}, "on_each_pair's_order": {"agree": 5, "disagree": 0, "too_close_to_tell": 1}, "mean_difference": -0.33, "mean_absolute_difference_as_percent_of_the_mean_size": 84.1, "mean_absolute_difference_in_changes_between_members_as_percent_of_their_mean_size": 22.8}}}, {"quantity": "the barrier, as the rise from the reactants to the highest of them, the top and the products, in eV", "methods_and_checks": ["Plane-wave PAW DFT. rev-vdW-DF2 made the structures and vibrations, from starts that learned potentials proposed, and r²SCAN+rVV10, optB88-vdW and RPBE are single points on those structures. optB88-vdW is close kin to rev-vdW-DF2, so their agreement shows little, and RPBE has no dispersion, so it binds large fragments too weakly. A star marks what is adsorbed. Each fragment is alone in its cell on a clean face, where a film that grows is crowded and rough. Energies are electronic, with no zero-point energy unless they say so. Against 15 barriers of small molecules on Ru, Rh, Ir and NiAl, derived from measurements (three are those of functionals that match molecular beams, one of them RPBE), the mean absolute error was 0.41 eV (46% of the mean size) in rev-vdW-DF2, 0.50 (55%) in r²SCAN+rVV10, 0.35 (39%) in optB88-vdW and 0.16 (18%) in RPBE. On average rev-vdW-DF2 put the 7 from the gas 0.56 eV (77%) too low, the 5 splittings on the surface 0.29 eV (31%) too low and the 3 recombinations 0.28 eV (22%) too high. In rev-vdW-DF2, 29 differences between them of over 0.2 eV (0.87 on average) were 58% off, and 86% had the right sign. So rev-vdW-DF2 missed our pass mark (0.2 eV and 25%, with differences under 50% off and 85% right in sign). RPBE met it. Trends between faces are barely tested. No measured case had a halogen, a precursor or a large ligand, or was on Mo or a silicide. In all 26 whole reactions that were checked against tabulated enthalpies (of metal halides, carbonyls and RuO₄), all four methods put the way from the gaseous precursor to the film too far uphill, by a mean 1.6 to 1.9 eV a molecule (47% to 57% of the mean size). Their spread doesn't show this error, and how it's shared among the steps is unknown."], "members": [{"member": "Ni(111)", "note": "The minimum just before the top, with the reactants side by side, lies 0.30 eV below them apart, so the barrier from there is that much higher.", "rev-vdW-DF2": 0.0, "r²SCAN+rVV10": 0.0, "optB88-vdW": 0.0, "RPBE": 0.0}, {"member": "NiAl(100)", "rev-vdW-DF2": 0.68, "r²SCAN+rVV10": 0.76, "optB88-vdW": 0.73, "RPBE": 0.73}, {"member": "NiAl(110)", "note": "The minimum just after the top lies 0.30 eV below the products apart, so the way back from there is that much higher. The minimum just before the top, with the reactants side by side, lies 0.16 eV below them apart, so the barrier from there is that much higher.", "rev-vdW-DF2": 0.08, "r²SCAN+rVV10": 0.04, "optB88-vdW": 0.1, "RPBE": 0.12}, {"member": "Ni₂Al₃(10-11)", "rev-vdW-DF2": 0.78, "r²SCAN+rVV10": 0.93, "optB88-vdW": 0.77, "RPBE": 0.84}], "agreement": {"margin": 0.05, "all methods but RPBE": {"on_each_member's_sign": {"agree": 2, "disagree": 0, "too_close_to_tell": 2}, "on_each_pair's_order": {"agree": 4, "disagree": 0, "too_close_to_tell": 2}}, "all methods": {"on_each_member's_sign": {"agree": 2, "disagree": 0, "too_close_to_tell": 2}, "on_each_pair's_order": {"agree": 4, "disagree": 0, "too_close_to_tell": 2}}, "r²SCAN+rVV10 against rev-vdW-DF2": {"on_each_member's_sign": {"agree": 2, "disagree": 0, "too_close_to_tell": 2}, "on_each_pair's_order": {"agree": 5, "disagree": 0, "too_close_to_tell": 1}, "mean_difference": 0.0475, "mean_absolute_difference_as_percent_of_the_mean_size": 17.5, "mean_absolute_difference_in_changes_between_members_as_percent_of_their_mean_size": 22.1}, "optB88-vdW against rev-vdW-DF2": {"on_each_member's_sign": {"agree": 3, "disagree": 0, "too_close_to_tell": 1}, "on_each_pair's_order": {"agree": 5, "disagree": 0, "too_close_to_tell": 1}, "mean_difference": 0.015, "mean_absolute_difference_as_percent_of_the_mean_size": 5.2, "mean_absolute_difference_in_changes_between_members_as_percent_of_their_mean_size": 6.8}, "RPBE against rev-vdW-DF2": {"on_each_member's_sign": {"agree": 3, "disagree": 0, "too_close_to_tell": 1}, "on_each_pair's_order": {"agree": 6, "disagree": 0}, "mean_difference": 0.0375, "mean_absolute_difference_as_percent_of_the_mean_size": 9.7, "mean_absolute_difference_in_changes_between_members_as_percent_of_their_mean_size": 6.5}}}]}